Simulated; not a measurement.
{"formula": "K2BaZn2O4", "space_group": "C2/m", "property": "spin–orbit splittings at the band edges", "method": {"name": "r²SCAN with spin–orbit coupling", "program": "dft", "known_error": "In our tests on 11 semiconductors with no atom heavier than tellurium, r²SCAN's split-off energies were typically 5% under the measured ones (in Carrier and Wei, arXiv:cond-mat/0403409), while its gaps are usually too narrow, and its spin splittings have had only one test against measurement (Sakano et al., arXiv:1205.3005)."}, "notes": ["The bands, and so the gap, were made self-consistent with spin–orbit coupling, with no atom moved.", "The crystal has an inversion, which with time reversal keeps every level twofold, so no band's spins are split.", "Coordinates of k are in the reciprocal axes of the conventional cell.", "The remaining notes are on the crystal's structure and ground state.", "The gap of an oxide of Zn, Cd, In or tetravalent Sn in r²SCAN is often half the real one."], "structure": {"cell": {"a": 12.324, "b": 3.692, "c": 9.246, "beta": 129.55}, "sites": [["K", "4i", 0.1621, 0, 0.763], ["Ba", "2a", 0, 0, 0], ["Zn", "4i", 0.3596, 0, 0.6243], ["O", "4i", 0.2313, 0, 0.3568], ["O", "4i", 0.4505, 0, 0.1586]], "relaxed_in": "r²SCAN", "starting_structure": "a calculated one from the Alexandria database"}, "values": {"r²SCAN_gap_without_the_coupling_eV": 2.34, "r²SCAN_gap_with_the_coupling_eV": 2.33, "valence_top_at": "zone-boundary point k = (0.5, 0.5, 0)", "conduction_bottom_at": "Γ", "valence_spin_splitting_meV": 0, "valence_spin_splitting_coefficient_α_eV_Å": 0, "conduction_spin_splitting_meV": 0, "conduction_spin_splitting_coefficient_α_eV_Å": 0}, "ground_state": {"method": "r²SCAN", "program": "dft", "energy_above_hull_meV_per_atom": 49, "magnetic_order": "none"}, "notes_on_the_results": {"notes": ["Without the coupling, neither edge is a threefold level that lies clear of the other bands, so no split-off energy is given."]}, "run_times": {"this_property": ["r²SCAN+SOC single point with band energies (9 atoms, 60 k-points, with a search for the band edges over many further k-points): 17 s on 16 vCPUs (Intel Xeon)."]}}